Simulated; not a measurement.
{"formula": "Ac3Cu2AlO9", "space_group": "P-3m1", "property": "refractive index and optical absorption", "method": {"name": "r²SCAN by independent particles, moved to HSE06's gap, without excitons, local fields, phonons or spin–orbit coupling", "program": "dft", "known_error": "We have no test on magnets, and in our tests on 54 other crystals with direct gaps over 1.2 eV, it missed the refractive index measured below the gap by 3% on average."}, "notes": ["Spin–orbit coupling, which is left out, narrows the band gap by an estimated 0.07 eV, and may move the onsets by as much.", "The onsets share the error of HSE06's gap. In our tests on nine magnetic oxides of copper, HSE06's gap was always wider than the measured one, by 1.4 eV on average.", "The remaining notes are on the crystal's structure and ground state.", "r²SCAN can choose the wrong magnetic order, or give one to a crystal that really has none."], "caution": "Some of these results are doubtful; see the notes after them.", "values": {"refractive_index_at_long_wavelengths": 2.72, "electronic_permittivity": 7.4, "refractive_index_at_589_nm": 3.67, "refractive_index_at_589_nm_by_polarisation": {"across c": 3.78, "along c": 3.44}, "birefringence_at_long_wavelengths": 0.015, "birefringence_at_589_nm": 0.338, "abbe_number": null, "onset_of_direct_absorption_at_1_per_μm_eV": 2.05, "onset_above_band_gap_eV": 0.24, "onset_of_direct_absorption_at_10_per_μm_eV": 2.29, "direct_absorption_at_589_nm_per_μm": 2.2, "efficiency_of_an_ideal_solar_cell_0.5_μm_thick_by_direct_absorption_percent": 18.6}, "structure": {"cell": {"a": 5.52, "c": 6.749}, "sites": [["Cu", "2d", "1/3", "2/3", 0.3308], ["Al", "1a", 0, 0, 0], ["Ac", "1b", 0, 0, 0.5], ["Ac", "2d", "1/3", "2/3", 0.8339], ["O", "3f", 0.5, 0, 0.5], ["O", "6i", 0.1631, 0.8369, 0.1625]], "relaxed_in": "r²SCAN", "starting_structure": "a calculated one from the Alexandria database"}, "ground_state": {"method": "r²SCAN", "program": "dft", "energy_above_hull_meV_per_atom": 28, "magnetic_order": "antiferromagnetic"}, "notes_on_the_results": {"notes": ["Every transition is moved up by 1.26 eV, which makes the least direct gap 2.02 eV, as in HSE06. The band gap in HSE06 is 1.81 eV, and without phonons nothing is absorbed between the two.", "The transition across r²SCAN's least direct gap, at L, is weak: its Kane energy 2|p|²/m is 0.05 eV, as a mean over polarisations (0.07 across c and 0.00 along c). The first transition at that point whose mean Kane energy is 1 eV or more lies 0.39 eV higher.", "Some polarisation reaches 1 per μm at 2.03 eV, and at 2.24 eV all of them do, a spread of 0.21 eV. By axis, it is first reached at 2.03 eV across c and 2.24 eV along c.", "Up to 9 eV, the mean ε₂, smoothed by 0.1 eV, has peaks of 12 at 2.5 eV, 15 at 3.0 eV, 1.1 at 5.5 eV and 0.79 at 6.4 eV.", "Light of 589 nm lies above the direct gap, so the index there is the real part of a complex one, which we haven't tested and which can change fast with the wavelength. The mean index doesn't rise from 656 nm to 486, where it is 3.28 and 2.94, so it has no Abbe number.", "Sunlight (AM1.5G) offers 19.4 mA/cm² above the band gap of 1.81 eV, of which a film 500 nm thick on a mirror, with no reflection at its front, absorbs 13.5 by direct transitions. With only the radiative loss of a perfect absorber with that gap, a film's efficiency would be 18.6%. That is as uncertain as the absorption near the edge.", "The shift exceeds the gap that it corrects, so the strength of the absorption near the edge is uncertain. Where that absorption is strong, the index is uncertain too, even at long wavelengths. In a magnet one shift for all transitions is crude, and those within an ion's own shell, which colour many such crystals, are missing.", "The remaining notes are on the crystal's structure and ground state.", "Without a U, the gap in r²SCAN of a compound with moments on an open d shell can be several times too narrow."]}, "run_times": {"this_property": ["HSE06 single point with band energies (15 atoms, 36 k-points, bands at 4 k-points, spin-polarised): 66 s on 32 vCPUs (Intel Xeon).", "r²SCAN single point with independent-particle optics, 2 runs (15 atoms, 288 k-points, spin-polarised): 59 s (1 k-point for the optics, 56 empty bands) and 13 min (77 empty bands, k·p interpolation between the k-points) on 16 vCPUs (Intel Xeon).", "Together these used 4.3 vCPU-hours."]}}